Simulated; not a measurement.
{"formula": "Tl8Bi", "space_group": "I4/mmm", "property": "electric field gradients and quadrupole couplings", "method": {"name": "r²SCAN", "program": "dft", "known_error": "In our tests on 74 crystals, 83 quadrupole couplings of various elements lay typically 10% from the measured ones, and within 25% four times in five, though small ones can be far off."}, "notes": ["The gradients are for atoms at rest. Vzz is the tensor's principal value of largest size. A coupling is the size of eQVzz/h, for the isotope's tabulated quadrupole moment Q (Stone, IAEA, INDC(NDS)-0833, 2021, and for Bi arXiv:2503.19488). A site's number counts its element's sites in the structure's order. The gradients are calculated with harder PAW data than usual, which can change the gradients at elements other than Bi by about a tenth.", "Spin–orbit coupling is left out, which can move the gradients at and beside Tl and Bi. In our tests it moved some heavy elements' by next to nothing, and Bi's in Bi₂Se₃ by over half."], "caution": "Some of these results are doubtful; see the notes after them.", "structure": {"cell": {"a": 11.103, "c": 4.463}, "sites": [["Tl", "8h", 0.3358, 0.3358, 0], ["Tl", "8i", 0.3321, 0, 0], ["Bi", "2a", 0, 0, 0]], "relaxed_in": "r²SCAN", "starting_structure": "a calculated one from the Alexandria database"}, "values": {"sites": {"Tl1": {"Vzz_1e21_V_per_m2": 2.56, "asymmetry": 0.27}, "Tl2": {"Vzz_1e21_V_per_m2": 2.57, "asymmetry": 0.98}, "Bi": {"Vzz_1e21_V_per_m2": -13.5, "asymmetry": 0.0, "Vzz_axis": "along c", "isotope": "209Bi", "quadrupole_coupling_size_MHz": 137, "highest_NQR_line_MHz": 22.9}}}, "ground_state": {"method": "r²SCAN", "program": "dft", "energy_above_hull_meV_per_atom": 10, "magnetic_order": "none"}, "notes_on_the_results": {"notes": ["By Löwdin's projections, Bi's p orbital along the axis of Vzz holds 1.05 electrons, and the two across it 0.99 each on average. These counts move charge from anions to cations, so they compare only between sites with like neighbours, and to about 0.03 electron. In our tests an imbalance of under 0.2 electron followed the gradient poorly.", "At Tl1 and Tl2, a coarser mesh of k-points may change the gradient by up to a quarter, or by 0.04 × 10²¹ V/m² where it is small.", "Where the asymmetry is near 1, Vzz's sign and axis say little.", "The remaining notes are on the crystal's structure and ground state.", "The crystal's relaxation moved far from the starting structure."]}, "run_times": {"this_property": ["r²SCAN single point with electric field gradients (9 atoms, 1,440 k-points, 800 eV cutoff): 56 s on 16 vCPUs (Intel Xeon).", "r²SCAN single point with electric field gradients (9 atoms, 640 k-points, 800 eV cutoff): 1.8 min on 4 vCPUs (Intel Xeon).", "r²SCAN single point (9 atoms, 320 k-points): 33 s on 4 vCPUs (Intel Xeon).", "Together these used 24 vCPU-minutes."]}}